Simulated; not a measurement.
{"formula": "ScMg2Ru", "space_group": "Immm", "property": "Mössbauer parameters", "of": {"nucleus": "99Ru"}, "method": {"name": "r²SCAN", "program": "dft", "known_error": "In our tests its isomer shifts missed 11 measured ones by 0.06 mm/s on average, of a range of 1.9."}, "notes": ["The parameters are for atoms at rest. Velocities are for the γ ray of 89.4 keV. The coupling is eQVzz, for the excited level's tabulated quadrupole moment Q of +231 mb (Stone, IAEA, INDC(NDS)-0833, 2021).", "The isomer shift is against Ru metal, from the density at the nucleus by a straight line that is fitted to the measured shifts of 11 sites. Four of those are complex ions, which we calculated in salts of our own choice. We haven't compared this nucleus's calculated couplings with measured ones."], "structure": {"cell": {"a": 3.352, "b": 4.474, "c": 9.795}, "sites": [["Sc", "2a", 0, 0, 0], ["Mg", "4j", 0.5, 0, 0.2796], ["Ru", "2c", 0.5, 0.5, 0]], "relaxed_in": "r²SCAN", "starting_structure": "a calculated one from the Alexandria database"}, "values": {"sites": {"Ru": {"isomer_shift_mm_per_s": -0.28, "quadrupole_coupling_mm_per_s": 0.81, "Vzz_1e21_V_per_m2": 10.5, "asymmetry": 0.14, "Vzz_axis": "along b"}}}, "ground_state": {"method": "r²SCAN", "program": "dft", "energy_above_hull_meV_per_atom": 79, "magnetic_order": "none"}, "notes_on_the_results": {"notes": ["By Löwdin's projections, Ru's d orbitals hold 7.92 electrons, and dxy + dx²−y² − (dxz + dyz)/2 − dz² is +0.02, with z along the axis of Vzz. These counts move charge from anions to cations, so they compare only between sites with like neighbours, and to about 0.03 electron. A positive imbalance makes Vzz more positive, but uneven p orbitals, which aren't counted, often outweigh it."]}, "run_times": {"this_property": ["r²SCAN single point with electric field gradients, 2 runs (4 atoms): 7 s (6,000 k-points) and 16 s (14,580 k-points) on 16 vCPUs.", "r²SCAN single point (4 atoms, 3,000 k-points): 21 s on 4 vCPUs (Intel Xeon).", "Together these used 7.5 vCPU-minutes."]}}